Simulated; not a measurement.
{"formula": "C4H8CuF2N2O2", "space_group": "P2_1/c", "property": "refractive index and optical absorption", "method": {"name": "r²SCAN+rVV10 by independent particles, moved to HSE06's gap, without excitons, local fields, phonons or spin–orbit coupling", "program": "dft", "known_error": "We have no test on magnets, and in our tests on 54 other crystals with direct gaps over 1.2 eV, it missed the refractive index measured below the gap by 3% on average."}, "notes": ["The onsets share the error of HSE06's gap. In our tests on nine magnetic oxides of copper, HSE06's gap was always wider than the measured one, by 1.4 eV on average.", "Coordinates of k are in the reciprocal axes of the conventional cell.", "The remaining notes are on the crystal's structure and ground state.", "r²SCAN binds monovalent Cu in oxides too weakly against divalent Cu and the metal, by about 0.1 eV for each Cu atom in our test against measurement. So it makes Cu₂O unstable against CuO and Cu, though the real one is stable.", "Without a U, the gap in r²SCAN+rVV10 of a compound with moments on an open d shell can be several times too narrow.", "r²SCAN+rVV10 can choose the wrong magnetic order, or give one to a crystal that really has none."], "caution": "Some of these results are doubtful; see the notes after them.", "structure": {"cell": {"a": 7.511, "b": 7.39, "c": 6.753, "beta": 114.87}, "sites": [["N", "4e", 0.3212, 0.0335, 1.0089], ["H", "4e", 0.0483, 0.1152, 0.3652], ["H", "4e", 0.1051, 0.5908, 0.89], ["H", "4e", 0.2496, 0.1807, 0.7247], ["H", "4e", 0.4274, 0.6195, 0.7913], ["Cu", "2a", 0, 0, 0], ["C", "4e", 0.3614, 0.0993, 0.8481], ["C", "4e", 0.4601, 0.5659, 0.6607], ["O", "4e", 0.1173, 0.0219, 0.3172], ["F", "4e", 0.0594, 0.7426, 0.034]], "relaxed_in": "r²SCAN+rVV10", "starting_structure": "a measured one from the Crystallography Open Database"}, "values": {"refractive_index_at_long_wavelengths": 1.59, "electronic_permittivity": 2.54, "refractive_index_at_589_nm": 1.61, "refractive_index_at_589_nm_by_polarisation": {"along b": 1.55, "at 52° from a": 1.61, "at 27° from c": 1.67}, "birefringence_at_long_wavelengths": 0.113, "birefringence_at_589_nm": 0.12, "abbe_number": 48, "onset_of_direct_absorption_at_1_per_μm_eV": 4.94, "onset_above_band_gap_eV": 1.08, "onset_of_direct_absorption_at_10_per_μm_eV": 7.03, "direct_absorption_at_589_nm_per_μm": 0, "efficiency_of_an_ideal_solar_cell_0.5_μm_thick_by_direct_absorption_percent": 0.0}, "ground_state": {"method": "r²SCAN+rVV10", "program": "dft", "energy_above_hull_meV_per_atom": 206, "magnetic_order": "antiferromagnetic"}, "notes_on_the_results": {"notes": ["Every transition is moved up by 2.78 eV, which makes the least direct gap 3.94 eV, as in HSE06. The band gap in HSE06 is 3.86 eV, and without phonons nothing is absorbed between the two.", "The transition across r²SCAN+rVV10's least direct gap, at a point near k = (0.01, 0, 0.23), is forbidden or nearly so: its Kane energy 2|p|²/m is under 0.01 eV. No transition at that point up to 3.0 eV higher has a mean Kane energy of 1 eV.", "Direct absorption that is under 1 per μm, but can still matter in a thick piece, begins at the least direct gap of 3.94 eV.", "Some polarisation reaches 1 per μm at 3.95 eV, but from 4.16 to 4.92 eV none does, and only at 5.25 eV do they all. The first polarisation lies at 39° from a and the last along b, 90° apart. In between, the strongest absorption falls back to 0.00 per μm, at 4.38 eV.", "Up to 11 eV, the mean ε₂, smoothed, has 5 peaks, of which the lowest in energy and the most prominent are 0.27 at 5.1 eV, 4.3 at 7.3 eV, 4.8 at 8.4 eV and 1.6 at 9.8 eV.", "The shift exceeds the gap that it corrects, so the strength of the absorption near the edge is uncertain. Where that absorption is strong, the index is uncertain too, even at long wavelengths. In a magnet one shift for all transitions is crude, and those within an ion's own shell, which colour many such crystals, are missing. Local fields would lower the index and the absorption most for light polarised perpendicular to its chains.", "A weaker band lies below the main absorption, and the onset at 1 per μm may be either's.", "The remaining notes are on the crystal's structure and ground state.", "Its volume ends 8% smaller than in the measured structure from which it began. The calculation leaves out thermal and zero-point expansion.", "Started from a learned potential's guess instead, DFT relaxes the crystal into another form, with space group P2_1/c and 8.69 Å³ per atom, which is 6 meV per atom lower, and which the energy above the hull doesn't count."]}, "run_times": {"this_property": ["HSE06 single point with band energies (38 atoms, 3×3×3 k-mesh, bands at 9 k-points, spin-polarised): 80 s on 16 vCPUs (AMD EPYC).", "r²SCAN+rVV10 single point with independent-particle optics, 2 runs (38 atoms, 120 k-points, spin-polarised): 92 s (1 k-point for the optics, 45 empty bands) and 19 min (87 empty bands) on 16 vCPUs (AMD EPYC).", "Together these used 5.8 vCPU-hours."]}}